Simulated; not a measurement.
{"formula": "LiAgGaBr5", "space_group": "C2/c", "property": "refractive index and optical absorption", "method": {"name": "r²SCAN+rVV10 by independent particles, moved to HSE06's gap, without excitons, local fields, phonons or spin–orbit coupling", "program": "dft", "known_error": "In our tests on 54 crystals with direct gaps over 1.2 eV, it missed the refractive index measured below the gap by 3% on average, while Abbe numbers were about a quarter too high, and absorption near the edge was often only half the measured."}, "notes": ["Local fields would lower the index and the absorption most for light polarised perpendicular to its layers. In our tests on four layered semiconductors, that index less the one within the layers was 0.2 to 0.6 too high, so a large birefringence may be half the real one, and a small one many times too small or of the wrong sign.", "The onsets share the error of HSE06's gap. In our tests on 80 compounds of Cu or Ag, HSE06 missed the measured gap by 0.35 eV on average, and was usually too narrow.", "The remaining notes are on the crystal's structure and ground state.", "r²SCAN+rVV10 puts Cu's and Ag's filled d levels too high, so such a compound's gap is typically 1 to 2 eV too narrow, and can close."], "values": {"refractive_index_at_long_wavelengths": 1.9, "electronic_permittivity": 3.62, "refractive_index_at_589_nm": 1.95, "refractive_index_at_589_nm_by_polarisation": {"at 16° from c": 1.91, "at 40° from a": 1.95, "along b": 1.99}, "birefringence_at_long_wavelengths": 0.069, "birefringence_at_589_nm": 0.077, "abbe_number": 25, "onset_of_direct_absorption_at_1_per_μm_eV": 4.0, "onset_above_band_gap_eV": 0.12, "onset_of_direct_absorption_at_10_per_μm_eV": 4.64, "direct_absorption_at_589_nm_per_μm": 0, "efficiency_of_an_ideal_solar_cell_0.5_μm_thick_by_direct_absorption_percent": 0.1}, "structure": {"cell": {"a": 9.756, "b": 10.775, "c": 9.384, "beta": 114.18}, "sites": [["Li", "4a", 0, 0, 0], ["Ag", "4e", 0, 0.3347, 0.25], ["Ga", "4e", 0, 0.6638, 0.25], ["Br", "4e", 0, 0.0952, 0.25], ["Br", "8f", 0.1346, 0.2163, 0.6463], ["Br", "8f", 0.1655, 0.4689, 0.9435]], "relaxed_in": "r²SCAN+rVV10", "starting_structure": "a calculated one from the Alexandria database"}, "ground_state": {"method": "r²SCAN+rVV10", "program": "dft", "energy_above_hull_meV_per_atom": 59, "magnetic_order": "none"}, "notes_on_the_results": {"notes": ["Every transition is moved up by 0.77 eV, which makes the least direct gap 3.89 eV, as in HSE06. That is also its band gap, to within 0.02 eV.", "The transition across r²SCAN+rVV10's least direct gap, at Γ, is allowed: its Kane energy 2|p|²/m is 1.30 eV, as a mean over polarisations.", "Some polarisation reaches 1 per μm at 3.90 eV, and at 4.40 eV all of them do, a spread of 0.50 eV. The first polarisation lies at 56° from a and the last at 29° from a, 85° apart.", "Up to 11 eV, the mean ε₂, smoothed by 0.1 eV, has peaks of 2.6 at 5.7 eV and 5.7 at 8.3 eV."]}, "run_times": {"this_property": ["HSE06 single point with band energies (16 atoms, 18 k-points, bands at 5 k-points): 45 s on 16 vCPUs (Intel Xeon).", "r²SCAN+rVV10 single point with independent-particle optics (16 atoms, 45 k-points, 150 bands, k·p interpolation between the k-points): 2.6 min on 4 vCPUs (Intel Xeon).", "r²SCAN+rVV10 single point with independent-particle optics (16 atoms, 45 k-points, 1 k-point for the optics, 35 empty bands): 55 s on 4 vCPUs (Intel Xeon).", "Together these used 26 vCPU-minutes."]}}